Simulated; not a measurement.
{"formula": "Mn3Sn", "space_group": "P6_3/mmc", "property": "vacancy", "of": {"defect": "Mn vacancy", "charge": 0}, "method": {"name": "r²SCAN supercell, relaxed in a fixed cell", "program": "dft", "known_error": "In 25 pure metals the vacancy's energy was 0.3 eV from the measured one on average and up to 1.1 eV off; no alloy or metallic compound was checked, and of magnetic compounds only two oxides, whose O vacancies were 0.3 and 0.9 eV too high."}, "notes": ["It is in an antiferromagnetic supercell of 64 atoms that repeats every 10.9 Å.", "In the compound the chemical potential of Mn is at most its element's, and wherever it is lower, the vacancy costs less by as much.", "The values leave out spin–orbit coupling.", "The remaining notes are on the crystal's structure and ground state.", "A real form can lie above another if it is made at high pressure or temperature. DFT can also misrank two forms, as r²SCAN puts rutile above anatase, and hcp Co above bcc.", "r²SCAN can give a metal moments that are too large, or that the real one lacks, and can choose the wrong order.", "r²SCAN's large moments on Mn made several metals' volumes over 5% too large in our tests."], "caution": "The crystal's structure or ground state is in some doubt; see the notes after the results.", "structure": {"cell": {"a": 5.743, "c": 4.621}, "sites": [["Mn", "6h", 0.8381, 0.6762, 0.25], ["Sn", "2c", "1/3", "2/3", 0.25]], "relaxed_in": "r²SCAN", "starting_structure": "a measured one from the Crystallography Open Database"}, "values": {"formation_energy_with_its_atom_put_in_its_element_eV": 0.64, "the_same_with_no_atom_moved_eV": 0.69, "element_as": "antiferromagnetic δ-Mn (space group Im-3m, lower in r²SCAN than its usual form)", "change_of_net_moment_muB": 3.3}, "ground_state": {"method": "r²SCAN", "program": "dft", "energy_above_hull_meV_per_atom": 17, "magnetic_order": "antiferromagnetic"}, "notes_on_the_results": {"notes": ["A magnetic order or a slight distortion makes its Mn atoms unlike, and this is the cheapest that was calculated.", "Relaxing moves the nearest atoms: 8 Mn by 0.01 Å inwards on average; 4 Sn by 0.04 Å inwards on average.", "A learned potential (PET-OMat) gave DFT its first guesses, and found no other low minimum by pushing the atoms around this vacancy. Also relaxed: another Mn, 0.07 eV higher (its largest move is Mn's 0.15 Å); a third Mn from a pushed guess, whose vacancy moves to a neighbouring Mn site, 0.23 eV higher; a fourth Mn, 0.30 eV higher (its largest move is Mn's 0.11 Å); a third Mn from its first guess, 0.38 eV higher.", "The remaining notes are on the crystal's structure and ground state.", "The crystal lies 17 meV per atom above another structure of this formula, one built by analogy with a form of Ni₃Sn, in space group Pm-3m.", "A non-collinear magnetic order, of which none was calculated, is likely to be lower.", "In its magnetic order, a distortion strains the crystal by up to 0.4% and shifts atoms by up to 0.04 Å, which is averaged out in the structure that is given."]}, "run_times": {"this_property": ["The learned potential PET-OMat, relaxations of a supercell with a vacancy (63 atoms, 4 defect positions): 25 s on 16 vCPUs (Intel Xeon).", "r²SCAN relaxation in a fixed cell, 8 runs (16 k-points, spin-polarised): from 9.6 min (63 atoms, 4 steps) to 2.3 h (63 atoms, 18 steps) on 16 vCPUs, summing to 6.8 h.", "r²SCAN single point, 5 runs (spin-polarised): from 2.4 min (16 atoms, 756 k-points) to 12 min (63 atoms, 16 k-points) on 16 vCPUs, summing to 33 min.", "r²SCAN single point (16 atoms, 64 k-points, spin-polarised): 51 s on 4 vCPUs (AMD EPYC).", "r²SCAN single point, 2 runs (63 atoms, 189 k-points, spin-polarised): 63 min to 2.7 h each on 32 vCPUs (AMD EPYC).", "Together these used 238 vCPU-hours.", "Its runs, timed or not, include those on the perfect crystal, but not any shared ones behind its element's energy."]}}